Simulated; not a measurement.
{"formula": "ZrCoZn4", "space_group": "Pmma", "property": "relaxed structure and formation energy", "method": {"name": "r²SCAN", "program": "dft", "known_error": "On magnetic metals in our tests, it missed measured formation enthalpies by 0.08 eV per atom and volumes by 2% on average. Its competing phases and elements may have used any of our builds. Put on one zero, their energies agreed within 0.13 meV per atom in nine of ten, but about one magnetic run in fifty ended in another state."}, "notes": ["A learned potential took the relaxation's first steps, and DFT finished it. No distortion of lower symmetry was looked for, except any that an order of spins or orbitals brings, so the crystal may be unstable against one.", "The hull is built from a list of measured and predicted phases of these elements, in the same method. Most of those were relaxed by a learned potential and then loosely by DFT, which in a few left the potential's cell as it was.", "In our tests the cohesive energies of 22 transition metals missed by 0.4 eV per atom on average, and a compound carries its elements' errors in proportion.", "The states at the Fermi level are averaged over about 0.1 eV.", "A label such as Zn1 counts that element's sites, in the structure's order.", "The formation energy is relative to ω-Zr (lower in r²SCAN than its usual form), ferromagnetic fcc Co (lower in r²SCAN than its usual form) and hcp Zn.", "Our list of phases has no other structure of this formula, so none was compared.", "r²SCAN puts the magnetic metals Cr, Fe and Co too low in energy beside many of their compounds, so one that has been made can seem unstable, most of all where that element is among its competing phases. In our tests, the formation energies of CoSb, Co₂P, Zr₂Co, HfCo₂, FeGe, FeSi and Cr₃Si lay about 0.1 to 0.2 eV per atom above measured ones, but those of Pt's alloys with Cr or Fe (CrPt₃, FePt, FePt₃ and Fe₃Pt) lay about as far below.", "r²SCAN can give a metal moments that are too large, or that the real one lacks, and can choose the wrong order."], "structure": {"cell": {"a": 6.791, "b": 4.043, "c": 6.499}, "sites": [["Zr", "2e", 0.25, 0, 0.385], ["Co", "2e", 0.25, 0, 0.7569], ["Zn", "2a", 0, 0, 0], ["Zn", "2f", 0.25, 0.5, 0.0448], ["Zn", "4j", 0.0562, 0.5, 0.6865]], "relaxed_in": "r²SCAN", "before_relaxation": {"source": "a calculated one from the Alexandria database", "space_group": "Pmma", "cell": {"a": 6.854, "b": 4.097, "c": 6.558}, "sites": [["Zr", "2e", 0.25, 0, 0.386], ["Co", "2e", 0.25, 0, 0.7553], ["Zn", "2a", 0, 0, 0], ["Zn", "2f", 0.25, 0.5, 0.0445], ["Zn", "4j", 0.0554, 0.5, 0.6857]]}}, "values": {"formation_energy_eV_per_atom": -0.184, "energy_above_hull_meV_per_atom": 58, "cohesive_energy_eV_per_atom": 2.9, "band_gap_eV": 0.0, "states_at_fermi_level_per_eV_per_atom": 0.39, "unenhanced_sommerfeld_coefficient_mJ_per_K2_per_mol_of_atoms": 0.91, "density_g_per_cm3": 7.66, "volume_Å3_per_atom": 14.87, "magnetic_order": "antiferromagnetic", "kind_of_order_is_decided_in_this_method": true, "net_moment_μB_per_formula_unit": 0.0, "dimensions_of_bonding": 3, "is_polar": false, "nearest_neighbours_Å": {"Co–Zn": 2.32, "Zr–Co": 2.42, "Zn–Zn": 2.54}, "neighbours": {"Zr": "1 Co at 2.42 Å, 12 Zn at 2.94 to 3.11 Å and 2 Zr at 3.71 Å [2 more Co at 3.52 Å]", "Co": "8 Zn (2 at 2.32, 4 at 2.46 and 2 at 2.75 Å) and 1 Zr at 2.42 Å", "Zn1": "2 Co at 2.32 Å (180° apart), 8 Zn (4 at 2.66 and 4 at 2.90 Å) and 2 Zr at 3.02 Å", "Zn2": "8 Zn (4 at 2.66, 2 at 2.67 and 2 at 2.72 Å), 2 Co at 2.75 Å and 2 Zr at 3.00 Å", "Zn3": "2 Co at 2.46 Å, 6 Zn at 2.54 to 2.90 Å and 4 Zr (2 at 2.94 and 2 at 3.11 Å)"}, "lowest_mixture_of_other_formulas": [{"formula": "ZrZn3", "space_group": "P6_3/mmc", "share_of_atoms": 0.462, "formation_energy_eV_per_atom": -0.322, "structure_is_from": "the Materials Project"}, {"formula": "ZrCo2Zn20", "space_group": "Fd-3m", "share_of_atoms": 0.368, "formation_energy_eV_per_atom": -0.161, "structure_is_from": "the Materials Project"}, {"formula": "Zr6Co23", "space_group": "Fm-3m", "share_of_atoms": 0.17, "formation_energy_eV_per_atom": -0.195, "structure_is_from": "the Materials Project"}], "energy_above_that_mixture_meV_per_atom": 58}, "run_times": {"relaxation_and_ground_state": ["The learned potential PET-OMat, first guess at the structure, which DFT may not use (12 atoms): 9 s on 4 vCPUs (AMD EPYC).", "r²SCAN single point, 2 runs (12 atoms): 16 s (54 k-points, spin-polarised) and 17 s (240 k-points, light settings) on 4 vCPUs (AMD EPYC).", "r²SCAN single point, 16 runs (spin-polarised): from 8 s (12 atoms, 250 k-points, light settings) to 42 s (24 atoms, 256 k-points) on 16 vCPUs (AMD EPYC), summing to 6.0 min.", "r²SCAN relaxation, 5 runs (spin-polarised): from 25 s (12 atoms, 224 k-points, 6 steps) to 69 s (24 atoms, 256 k-points, 4 steps) on 16 vCPUs (AMD EPYC), summing to 3.6 min.", "r²SCAN single point, 5 runs (spin-polarised, light settings): from 73 s (24 atoms, 120 k-points) to 2.1 min (12 atoms, 240 k-points) on 16 vCPUs, summing to 7.6 min.", "r²SCAN single point with band energies (24 atoms, 256 k-points, bands at 183 k-points, spin-polarised): 93 s on 16 vCPUs (AMD EPYC).", "Together these used 5.0 vCPU-hours."]}}